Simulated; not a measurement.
{"formula": "Ca2Pd3Ga4Si", "space_group": "P-4m2", "property": "optical response and colour of a metal", "method": {"name": "r²SCAN", "program": "our DFT code", "known_error": "In our tests on 21 metals, its reflectance near 633 nm missed the measured one by 4 percentage points in the median, but by 19 to 28 in copper, TiN and AuAl₂, and in an earlier test by 38 in VN."}, "notes": ["The spectrum is that of independent particles, without local fields or spin–orbit coupling. The free electrons' damping isn't calculated, but taken as 0.1 eV. The transitions between bands are smeared by 0.1 eV, and their lifetimes, which would smooth peaks and dips, are left out.", "A reflectance is a flat surface's at normal incidence, and the colour is that of its mirror reflection in daylight. They and ε are means over polarisations. The film is free-standing and has that mean ε, and the sunlight is AM1.5G. The sphere is far smaller than the wavelength, and a value for a range is a mean over photon energy.", "The lowest plasmon is taken as the first energy at which ε₁ rises through zero with an ε₂ under 2, or under 5 if that zero is sharp. The strongest peak of energy loss can lie far higher. Over 8 eV ε₁ often grazes zero, so the plasmon can be many eV wide, and another zero could have counted. Its energy hasn't been tested against measurement."], "structure": {"cell": {"a": 4.12, "c": 10.95}, "sites": [["Ca", "2g", 0, 0.5, 0.2484], ["Pd", "1a", 0, 0, 0], ["Pd", "2g", 0, 0.5, 0.6349], ["Ga", "1c", 0.5, 0.5, 0.5], ["Ga", "1d", 0, 0, 0.5], ["Ga", "2g", 0, 0.5, 0.8633], ["Si", "1b", 0.5, 0.5, 0]], "relaxed_in": "r²SCAN", "starting_structure": "a calculated one from the Alexandria database"}, "values": {"unscreened_plasma_energy_of_free_electrons_eV": 5.11, "least_unscreened_plasma_energy_over_polarisations_eV": 2.98, "polarisation_of_plasmon_and_onset": "across c", "lowest_plasmon_eV": 13.31, "interband_onset_eV": null, "reflectance_percent": {"450 nm": 50, "550 nm": 59, "633 nm": 65, "650 nm": 66}, "permittivity_at_633_nm": {"ε1": -9.5, "ε2": 12}, "interband_ε2": {"0.5 eV": 71, "0.75 eV": 57, "1 eV": 52, "1.25 eV": 22, "1.5 eV": 15, "2 eV": 12, "3 eV": 8.0, "5 eV": 5.9}, "plasmonic_quality_−ε1/ε2_at_633_nm": 0.77, "colour_CIELAB": {"L*": 81, "a*": 2, "b*": 10, "C*": 10}, "sunlight_absorbed_by_an_opaque_piece_percent": 32, "daylight_through_a_10_nm_film_percent": 36, "width_of_hyperbolic_range_eV": 0.0, "absorption_of_a_small_sphere_in_water_um2_per_um3": {"400 to 700 nm": 25, "700 to 1350 nm": 4.4}, "mean_interband_ε2_from_800_to_2500_nm": 42}, "ground_state": {"method": "r²SCAN", "program": "our DFT code", "energy_above_hull_meV_per_atom": 73, "magnetic_order": "none"}, "repeats": [{"of": "a metal's optical spectrum", "report": ["Where the record gives no value, any figure that this repeat has for it isn't a value either.", "Optical spectrum by independent particles, in VASP with r²SCAN, on the structure that r²SCAN relaxed in our DFT code, without local fields or spin–orbit coupling. It takes from our DFT code what the highest bands add to ε₁. The free electrons' damping isn't calculated, but taken as 0.1 eV. VASP smears the transitions by 0.25 eV, against 0.1 in our DFT code, so more of the lowest ones' absorption can show at 0.5 eV.", "The free electrons' plasma energy is 4.96 eV (5.7 across c and 2.9 along c). The plasmon is given for light polarised across c, where the crystal conducts best. With the other transitions, the lowest plasmon lies at 13.31 eV, where that polarisation's ε₁ rises through zero and ε₂, with the free electrons' part, is 0.82.", "The transitions between bands give a mean ε₂ of 77 at 0.5 eV, 46 at 1 eV, 12 at 2 eV, 8.9 at 3 eV and 6.0 at 5 eV. For light polarised across c, their ε₂ is already over 1 at 0.3 eV, the lowest energy that is looked at, so no onset is given. A clear window, in which it stays under 1 just above the plasmon, is looked for only where the plasmon lies under 5 eV.", "At 633 nm (1.96 eV) the mean ε is −9.1 + 13i, so that −ε₁/ε₂ is 0.70, and a flat surface reflects 64%, as a mean over polarisations. By axis it reflects 62% across c and 69% along c, a contrast of 7 points.", "It reflects 48% at 450 nm, 58% at 550 nm and 65% at 650 nm. In daylight that is a lightness L* of 81, with a* = 1 (red is positive and green negative) and b* = 10 (yellow is positive and blue negative), for a chroma of 10.", "An opaque piece absorbs 33% of sunlight (AM1.5G), and a free film 10 nm thick, with its ε averaged over directions, would pass 35% of daylight.", "A sphere of it in water, far smaller than the wavelength, has a cross-section for absorption, in μm² for each μm³, of 24 from 400 to 700 nm and 4.5 from 700 to 1350 nm, as means over photon energy. It has no strong, clear peak between 0.5 and 5 eV, but rises to 80 by 5 eV. The sphere's plasmon needs ε₁ near −3.5 and a small ε₂.", "From 800 to 2500 nm the transitions between bands give a mean ε₂ of 43. Within that range their ε₂ is 77 at 0.5 eV, 59 at 0.75 eV, 46 at 1 eV, 27 at 1.25 eV and 18 at 1.5 eV.", "From 2.95 eV to 3.79 eV, ε₁ is negative for one polarisation and positive for another, and that is the widest of several such stretches. But to count as hyperbolic it has to be larger in size than ε₂ in both, and no such range is 0.05 eV wide. Within that stretch it comes nearest at 3.32 eV, where ε is −3.1 + 8.7i across c and 1.1 + 8.7i along c.", "These values are from the mean of the spectra on several k-meshes, whose plasma energies are 4.9, 4.9 and 5.1 eV."]}], "notes_on_the_results": {"notes": ["The free electrons' plasma energy is 5.11 eV (5.9 across c and 3.0 along c). The plasmon is given for light polarised across c, where the crystal conducts best. That polarisation's ε₁ first rises through zero at 5.91 eV, but with an ε₂ of 4.6 that is too damped to count as a plasmon. With such a loss a zero counts only if its width is under a fifth of its energy, and this one's width is 5.19 eV. The lowest zero that is sharp, or has little loss, is the plasmon at 13.31 eV.", "For light polarised across c, the ε₂ of the transitions between bands is already over 1 at 0.3 eV, the lowest energy that is looked at, so no onset is given. A clear window, in which it stays under 1 just above the plasmon, is looked for only where the plasmon lies under 5 eV.", "At 633 nm, depending on the polarisation, it reflects 62% across c and 71% along c, a contrast of 8 points by the unrounded values.", "The absorption of a small sphere of it in water has no strong, clear peak between 0.5 and 5 eV, but rises to 82 μm² per μm³ by 5 eV. The sphere's plasmon needs ε₁ near −3.5 and a small ε₂.", "From 2.95 eV to 3.76 eV, ε₁ is negative for one polarisation and positive for another, and that is the widest of several such stretches. But to count as hyperbolic it has to be larger in size than ε₂ in both, and no such range is 0.05 eV wide. Within that stretch it comes nearest at 3.20 eV, where ε is −2.7 + 8.1i across c and 1.6 + 8.2i along c."]}, "run_times": {"this_property": ["Our DFT code, r²SCAN single point with independent-particle optics (10 atoms, 324 k-points, 162-point k-mesh for the optics, 149 bands, k·p interpolation between the k-points): 2.4 min on 4 vCPUs (AMD EPYC)."]}}